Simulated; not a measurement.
{"formula": "FeAlGe", "space_group": "I4mm", "property": "magnetic moments under pressure", "method": {"name": "r²SCAN, from cells of slightly less and more volume with the shape and atoms relaxed, at 0 K", "program": "dft", "known_error": "In our tests of r²SCAN on three strongly magnetic metals, the net moment's fall with pressure was within 12% of the measured one in two of them, but three times too small in YFe₂, and in 29 crystals whose d ln m/d ln V was 1 or more, another meta-GGA found no magnetic order in half, and typically differed by a factor of two in the rest."}, "notes": ["The remaining notes are on the crystal's structure and ground state.", "r²SCAN puts the magnetic metals Cr, Fe and Co too low in energy beside many of their compounds, so one that has been made can seem unstable, most of all where that element is among its competing phases.", "r²SCAN can give a metal moments that are too large, or that the real one lacks, and can choose the wrong order."], "caution": "The crystal's structure or ground state is in some doubt; see the notes after the results.", "values": {"log_moment_slope_with_log_volume": 2.29, "hydrostatic_bulk_modulus_GPa": 133}, "structure": {"cell": {"a": 3.164, "c": 7.848}, "sites": [["Fe", "2a", 0, 0, 0], ["Al", "2a", 0, 0, 0.3346], ["Ge", "2a", 0, 0, 0.6525]], "relaxed_in": "r²SCAN", "starting_structure": "a calculated one from the Alexandria database"}, "ground_state": {"method": "r²SCAN", "program": "dft", "energy_above_hull_meV_per_atom": 122, "magnetic_order": "antiferromagnetic"}, "notes_on_the_results": {"notes": ["With 2% less and more volume (steps of 0.02 in ln V), and the shape and atoms relaxed, in the same magnetic order, the pressure changes by +2.80 and −2.51 GPa, which is a bulk modulus of 133 GPa. Each 1% of volume changes a by 0.36% and c by 0.28%.", "The integral of the spin density's size, which is 0.62 μB per atom, changes by −4.43% when squeezed and by +4.71% when stretched, so d ln m/d ln V is 2.29.", "The remaining notes are on the crystal's structure and ground state.", "Another structure of this formula, one built by analogy with a form of MnAlGe, in space group P4/nmm, lies 57 meV per atom below the crystal."]}, "run_times": {"this_property": ["r²SCAN relaxation in a fixed cell, 5 runs (6 atoms, 1,152 k-points, spin-polarised): from 10 s (2 steps) to 12 s (3 steps) on 16 vCPUs (AMD EPYC), summing to 57 s."]}}